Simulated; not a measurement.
{"step": "N2* → 2 N*", "face": "C54-TiSi₂(131)", "about": "Part of a network of reactions for the thermal atomic layer deposition of TiSi2 on itself. The slab was cut from the crystal at rev-vdW-DF2's lattice (a = 4.805, b = 8.267, c = 8.541 Å), and is 7.5 Å thick, with its lowest 50% of atoms held and Si and Ti outermost. In rev-vdW-DF2 its surface energy is 10% above that of the lowest face that was tried, (111), at chemical potentials midway between those of the film's equilibria with its two neighbouring solids. In rev-vdW-DF2's tests of this slab with Cl, CO and an adatom, a finer k-mesh than the energies' moved an energy of adsorption by up to 0.01 eV (0.8%), a wider cell (where the site was the same) by 0.008 eV (0.5%), and more held layers by 0.01 eV (0.7%), where the percentages are of those energies' mean size. By rev-vdW-DF2's static energies this ending would take up more Si even at the film's Si-poor limit, so a lone fragment here binds to a face that would probably be partly covered. The film is taken to be this form of the crystal, though it may grow in another, or be amorphous.", "method": "Plane-wave PAW DFT in our DFT code. rev-vdW-DF2 made the structures and vibrations, from starts that learned potentials proposed, and r²SCAN+rVV10, optB88-vdW and RPBE are single points on those structures. optB88-vdW is close kin to rev-vdW-DF2, so their agreement shows little, and RPBE has no dispersion, so it binds large fragments too weakly. A star marks what is adsorbed. Each fragment is alone in its cell on a clean face, where a film that grows is crowded and rough. Energies are electronic, with no zero-point energy unless they say so. The slab is Ti24Si48, with its lowest 36 atoms held, in a cell of 1.11 nm² by 22.5 Å, with a dipole correction. Its k-mesh is 2×2 shifted for structures and 3×3 shifted for energies, which are extrapolated from a Gaussian smearing of 0.2 eV. Each energy had a search for lower electronic states. rev-vdW-DF2's also tested for a magnet, and the other methods have spin only where it found one. Wavenumbers are with the slab held still, so by the reduced mass the stretch of a bond to one of its atoms is too low, by up to about half where that atom is much the lighter. Reactants and products are each at their lowest found, and apart, from runs that aren't among those timed here. Free molecules and solids were relaxed in rev-vdW-DF2 too, in cells and meshes of their own, and each method has one cutoff for them and the slab. Atoms count as bonded within 1.22 times the sum of their covalent radii plus 0.1 Å, and hollows of different stacking aren't told apart.", "search": "The learned potential PET-MAD began 18 scans and 40 guesses with the bonds half made, and refined the lowest, which it also tried at 24 other places. Another learned potential climbed from 32 copies of the lowest tops. DFT tried 4 of the lowest paths, and a lower one may exist. Moves between sites and conformers are taken to be faster than the step. One calculator jumped between all these structures, which is the likely cause of any warning on its trajectory's energy.", "known_errors": ["Against 15 barriers of small molecules on Ru, Rh, Ir and NiAl, derived from measurements (three are those of functionals that match molecular beams, one of them RPBE), the mean absolute error was 0.41 eV (46% of the mean size) in rev-vdW-DF2, 0.50 (55%) in r²SCAN+rVV10, 0.35 (39%) in optB88-vdW and 0.16 (18%) in RPBE. On average rev-vdW-DF2 put the 7 from the gas 0.56 eV (77%) too low, the 5 splittings on the surface 0.29 eV (31%) too low and the 3 recombinations 0.28 eV (22%) too high. In rev-vdW-DF2, 29 differences between them of over 0.2 eV (0.87 on average) were 58% off, and 86% had the right sign. So rev-vdW-DF2 missed our pass mark (0.2 eV and 25%, with differences under 50% off and 85% right in sign). RPBE met it. Trends between faces are barely tested. No measured case had a halogen, a precursor or a large ligand, or was on Mo or a silicide.", "A random 162 steps were searched again on PET-MAD alone, about three times as hard and from another seed. In rev-vdW-DF2 its top was over 0.1 eV lower (about 14% of a typical barrier) in 24, and that much higher in 11. Only 10 of the lower ones were converged saddles that lead to the products, and those were at most 0.5 eV lower.", "As a test of the program alone, VASP made r²SCAN+rVV10 single points on the same structures for 1099 steps of smaller fragments without spin. Its barriers differed from our DFT code's by a mean 0.004 eV (0.6% of their mean size), and by at most 0.03."], "outcome": "The top is a saddle that was converged on DFT's forces, with a negative curvature along its mode. DFT relaxations from its two sides gave the structures before and after it. Those could stop at 0.05 eV/Å, so either may be a shelf and no true minimum.", "top_above_the_reactants_eV": {"rev-vdW-DF2": 0.63, "r²SCAN+rVV10": 0.65, "optB88-vdW": 0.63, "RPBE": 0.86, "range": "0.23 eV, 33% of their mean size (0.02 eV without RPBE)"}, "top_above_the_free_molecule_eV": {"rev-vdW-DF2": -0.19, "r²SCAN+rVV10": -0.14, "optB88-vdW": -0.19, "RPBE": 0.72, "range": "0.91 eV, 294% of their mean size (0.05 eV without RPBE)", "signs": "differ, but only by RPBE's"}, "reaction_energy_eV": {"rev-vdW-DF2": -2.43, "r²SCAN+rVV10": -2.7, "optB88-vdW": -2.52, "RPBE": -2.24, "range": "0.46 eV, 19% of their mean size (0.27 eV without RPBE)", "signs": "agree"}, "rates": {"about": "By transition-state theory, at kT/h over the highest in free energy of the top and the two sides, with no tunnelling, diffusion or count of equivalent paths. Where two fragments meet, a constant is per site, and is to be multiplied by both coverages. The adsorbate's atoms vibrate harmonically on a rigid slab, with imaginary modes and those under 50 cm⁻¹ raised to that, which understates the entropy of what is loosely bound.", "°C": [200, 300, 400], "forward": {"rev-vdW-DF2_zero_point_change_to_the_top_eV": -0.07, "rev-vdW-DF2_prefactor_over_the_top_at_300_°C_per_s": "3.6e+12", "log10_rate_constant_per_s": {"rev-vdW-DF2": [6.5, 7.6, 8.4], "r²SCAN+rVV10": [6.3, 7.4, 8.2], "optB88-vdW": [6.5, 7.6, 8.4], "RPBE": [4.0, 5.5, 6.6], "range": [2.5, 2.1, 1.8], "range_without_RPBE": [0.2, 0.2, 0.2]}}, "backward": {"rev-vdW-DF2_zero_point_change_to_the_top_eV": -0.06, "rev-vdW-DF2_prefactor_over_the_top_at_300_°C_per_s": "1.5e+13", "log10_rate_constant_per_s": {"rev-vdW-DF2": [-18.9, -13.2, -9.2], "r²SCAN+rVV10": [-22.0, -15.8, -11.4], "optB88-vdW": [-19.9, -14.1, -10.0], "RPBE": [-19.3, -13.6, -9.6], "range": [3.1, 2.6, 2.2], "range_without_RPBE": [3.1, 2.6, 2.2]}}, "from_the_gas": {"about": "Of an ideal gas that is trapped at every collision, and then either leaves or takes this step, on 15 sites a nm².", "collisions_per_site_and_s_at_10_Pa": [15000.0, 14000.0, 13000.0], "log10_chance_per_collision": {"rev-vdW-DF2": [-1.5, -1.8, -2.0], "r²SCAN+rVV10": [-2.0, -2.3, -2.4], "optB88-vdW": [-1.5, -1.8, -2.0], "RPBE": [-11.2, -9.8, -8.8], "range": [9.7, 8.0, 6.8], "range_without_RPBE": [0.5, 0.5, 0.4]}}}, "in_rev-vdW-DF2": {"apart": {"N2*": "N to 1 Ti; N to 2 Ti", "N*": "N to 1 Si and 2 Ti"}, "along_the_path": {"before": {"eV_against_the_top_on_the_structures_mesh": -0.45, "parting_N1–N2_Å": 1.36, "bonded": "N to 1 Si and 1 Ti; N to 2 Si and 1 Ti"}, "top": {"eV_against_the_top_on_the_structures_mesh": 0.0, "parting_N1–N2_Å": 1.8, "bonded": "N to 2 Si and 1 Ti (×2)"}, "after": {"eV_against_the_top_on_the_structures_mesh": -1.47, "parting_N1–N2_Å": 3.43, "bonded": "N to 2 Si and 1 Ti (×2)"}}, "at_the_top": {"bonds_to_the_slab_Å": {"N1–Si(s)": [1.77, 2.32], "N1–Ti(s)": [1.97], "N2–Si(s)": [1.82, 2.07], "N2–Ti(s)": [1.98]}, "own_bonds_Å": {"N1–N2": 1.8}, "bader_charge_e": -2.74, "bader_charges_e": {"N1": -1.3, "N2": -1.44}, "work_function_eV": {"clean": 4.38, "with_it": 4.68}, "d_band_centre_of_the_bonded_atoms_when_clean_eV": 0.95, "largest_move_of_a_slab_atom_Å": 0.15, "wavenumbers_cm-1": "571i 257 348 470 498 603", "structure_Å": "N1 0.00 0.00 0.75; N2 -1.25 -1.29 0.58; Si(s) 0.31 -1.80 -0.68; Si(s) -0.81 1.37 -0.03; Ti(s) 1.80 0.10 -0.04; Si(s) -2.52 -0.63 -0.54; Ti(s) -1.75 -3.08 -0.07"}}, "notes": ["No barrier was sought between the gas and its adsorbed state."], "run_times": ["a search for a fragment's poses with the learned potential PET-MAD (74 atoms): 150 s on 16 vCPUs (Intel Xeon).", "a search for a step's saddles with the learned potential PET-MAD (74 atoms): 760 s on 16 vCPUs (AMD EPYC).", "rev-vdW-DF2 search for a saddle and its ends in our DFT code, with the learned potential PET-MAD choosing the steps, 2 runs (74 atoms): 675 to 734 s each on 16 vCPUs (Intel Xeon).", "rev-vdW-DF2 relaxation of a slab in our DFT code (72 atoms): 31 s on 16 vCPUs (AMD EPYC).", "rev-vdW-DF2 single point on a slab in our DFT code, with a search for lower electronic states, 3 runs (72 to 74 atoms): 17 to 241 s each on 16 vCPUs (AMD EPYC, Intel Xeon).", "r²SCAN+rVV10 single point on a slab in our DFT code, with a search for lower electronic states, 2 runs (72 to 74 atoms): 97 to 148 s each on 16 vCPUs (AMD EPYC, Intel Xeon).", "optB88-vdW single point on a slab in our DFT code, with a search for lower electronic states, 2 runs (72 to 74 atoms): 41 to 79 s each on 16 vCPUs (AMD EPYC, Intel Xeon).", "RPBE single point on a slab in our DFT code, with a search for lower electronic states, 2 runs (72 to 74 atoms): 38 to 42 s each on 16 vCPUs (Intel Xeon).", "searches for saddles and their ends with a learned potential, and not DFT (74 atoms): 16 s on one shared H100.", "rev-vdW-DF2 force constants of an adsorbate by finite differences in our DFT code (74 atoms): 149 s on 16 vCPUs (AMD EPYC)."]}